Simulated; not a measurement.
{"formula": "C10H26Cl2N6NiO8", "space_group": "P-1", "property": "relaxed structure and formation energy", "method": {"name": "r²SCAN+rVV10", "program": "dft", "known_error": "On molecular and organic crystals with hydrogen in our tests, none with a Hubbard U, it put 14 formation energies 0.1 eV per atom below their measured enthalpies, and made volumes 5% too small, on average. Its competing phases and elements may have used any of our builds. Put on one zero, their energies agreed within 0.13 meV per atom in nine of ten, but about one magnetic run in fifty ended in another state."}, "notes": ["The hull is built from a list of measured and predicted phases of these elements, in the same method. Most of those were relaxed by a learned potential and then loosely by DFT, which in a few left the potential's cell as it was.", "In our tests the cohesive energies of 22 transition metals missed by 0.4 eV per atom on average, and a compound carries its elements' errors in proportion.", "The formation energy leaves out zero-point energy, which matters with so much hydrogen, and in our tests those of compounds rich in N–H bonds lay 0.06 to 0.19 eV per atom below their measured enthalpies.", "The cohesive energy is relative to free atoms, and not to free molecules.", "An organic compound can lie far above the hull and still keep, since its bonds change only over high barriers.", "The groups are judged by their atoms' distances, and leave out bonds to metals.", "A label such as N1 counts that element's sites, in the structure's order.", "Our list of phases has no other structure of this formula, so none was compared.", "Without a U, the gap in r²SCAN+rVV10 of a compound with moments on an open d shell can be several times too narrow.", "r²SCAN+rVV10 can choose the wrong magnetic order, or give one to a crystal that really has none."], "caution": "Some of these results are doubtful; see the notes after them.", "structure": {"cell": {"a": 7.427, "b": 7.403, "c": 10.11, "alpha": 103.79, "beta": 93.61, "gamma": 116.92}, "sites": [["N", "2i", 0.1183, 0.8514, 0.6105], ["N", "2i", 0.1214, 0.3291, 0.6023], ["N", "2i", 0.436, 0.8714, 0.6287], ["H", "2i", 0.0392, 0.4745, 0.7712], ["H", "2i", 0.1091, -0.001, 0.2488], ["H", "2i", 0.1341, 0.8651, 0.7836], ["H", "2i", 0.1486, 0.8356, 0.1392], ["H", "2i", 0.2378, 0.8397, 0.9186], ["H", "2i", 0.2785, 0.3974, 0.0719], ["H", "2i", 0.3069, 0.6365, 0.359], ["H", "2i", 0.3339, 0.2512, 0.6835], ["H", "2i", 0.3332, 0.4801, 0.7883], ["H", "2i", 0.386, 0.2628, 0.0238], ["H", "2i", 0.4451, 0.4931, 0.6383], ["H", "2i", 0.4779, 0.9777, 0.7248], ["H", "2i", 0.4546, 0.1583, 0.4109], ["Ni", "1a", 0, 0, 0], ["C", "2i", 0.0128, 0.6183, 0.3372], ["C", "2i", 0.0691, 0.2131, 0.4628], ["C", "2i", 0.2012, 0.6788, 0.4092], ["C", "2i", 0.2529, 0.8022, 0.5502], ["C", "2i", 0.3218, 0.3922, 0.6825], ["O", "2i", 0.0504, 0.8881, 0.1571], ["O", "2i", 0.1161, 0.8382, 0.8754], ["O", "2i", 0.1993, 0.1729, 0.4094], ["O", "2i", 0.2817, 0.2686, 0.0767], ["Cl", "2i", 0.3677, 0.732, 0.0742]], "relaxed_in": "r²SCAN+rVV10", "before_relaxation": {"source": "a measured one from the Crystallography Open Database", "space_group": "P-1", "cell": {"a": 7.502, "b": 7.584, "c": 10.383, "alpha": 104.85, "beta": 94.05, "gamma": 116.11}, "sites": [["N", "2i", 0.1089, 0.8442, 0.6082], ["N", "2i", 0.1257, 0.3281, 0.603], ["N", "2i", 0.4253, 0.8697, 0.6259], ["H", "2i", 0.0267, 0.4503, 0.7553], ["H", "2i", 0.123, 0.007, 0.2462], ["H", "2i", 0.139, 0.867, 0.7912], ["H", "2i", 0.181, 0.881, 0.136], ["H", "2i", 0.236, 0.84, 0.914], ["H", "2i", 0.276, 0.396, 0.065], ["H", "2i", 0.2862, 0.6487, 0.3676], ["H", "2i", 0.3362, 0.2684, 0.6823], ["H", "2i", 0.3365, 0.4666, 0.7764], ["H", "2i", 0.379, 0.276, 0.017], ["H", "2i", 0.43, 0.4751, 0.6464], ["H", "2i", 0.4527, 0.9401, 0.7107], ["H", "2i", 0.4847, 0.1558, 0.4093], ["Ni", "1a", 0, 0, 0], ["C", "2i", 0.0092, 0.6245, 0.3371], ["C", "2i", 0.0771, 0.2178, 0.4653], ["C", "2i", 0.1944, 0.6832, 0.4084], ["C", "2i", 0.2429, 0.8001, 0.5486], ["C", "2i", 0.3243, 0.3899, 0.684], ["O", "2i", 0.0716, 0.9085, 0.1563], ["O", "2i", 0.1196, 0.8452, 0.8772], ["O", "2i", 0.2053, 0.1799, 0.4133], ["O", "2i", 0.2747, 0.2699, 0.067], ["Cl", "2i", 0.3668, 0.7306, 0.0726]]}}, "values": {"formation_energy_eV_per_atom": -0.589, "energy_above_hull_meV_per_atom": 104, "cohesive_energy_eV_per_atom": 4.3, "band_gap_eV": 3.24, "gap_is_direct": false, "least_direct_gap_eV": 3.25, "density_g_per_cm3": 1.72, "volume_Å3_per_atom": 8.9, "magnetic_order": "ferromagnetic", "kind_of_order_is_decided_in_this_method": false, "net_moment_μB_per_formula_unit": 2.0, "covalent_groups_of_non_metals_per_formula_unit": {"C5H7N3O": 2, "H2O": 6}, "dimensions_of_bonding": 0, "is_polar": false, "nearest_neighbours_Å": {"H–O": 0.97, "N–H": 1.01, "H–C": 1.08, "C–O": 1.25, "N–C": 1.33, "Ni–O": 2.03, "H–Cl": 2.12}, "neighbours": {"N1": "2 C at 1.34 and 1.35 Å (121° apart)", "N2": "3 C (1 at 1.35, 1 at 1.39 and 1 at 1.46 Å)", "N3": "2 H at 1.01 and 1.02 Å (118° apart) and 1 C at 1.33 Å", "H1, H7, H8, H9 and H11": "1 C at 1.08 to 1.09 Å", "H2": "1 O at 0.99 Å, facing 1 O at 1.68 Å (O–H···O 176°)", "H3": "1 O at 1.00 Å, facing 1 N at 1.72 Å (O–H···N 167°)", "H4, H6 and H10": "1 O at 0.98 Å, facing 1 Cl at 2.12 to 2.25 Å (O–H···Cl 164 to 175°)", "H5": "1 O at 0.97 Å, facing 1 Cl at 2.27 Å (O–H···Cl 146°)", "H12": "1 N at 1.02 Å, facing 1 Cl at 2.34 Å (N–H···Cl 168°)", "H13": "1 N at 1.01 Å, facing 1 O at 1.95 Å (N–H···O 157°)", "Ni": "6 O (2 at 2.03, 2 at 2.04 and 2 at 2.06 Å) [NiO₆ octahedron, angles 86 to 94°]", "C1": "1 H at 1.08 Å, 1 N at 1.35 Å and 1 C at 1.36 Å (N–C–C 122°)", "C2": "1 O at 1.25 Å and 2 N at 1.35 and 1.39 Å", "C3": "1 H at 1.08 Å and 2 C at 1.36 and 1.42 Å (C–C–C 117°)", "C4": "2 N at 1.33 and 1.34 Å and 1 C at 1.42 Å", "C5": "3 H at 1.09 Å and 1 N at 1.46 Å", "O1, O2 and O4": "2 H at 0.97 to 1.00 Å (105 to 110° apart) and 1 Ni at 2.03 to 2.06 Å", "O3": "1 C at 1.25 Å", "Cl": "2 H at 2.12 and 2.17 Å (156° apart)"}, "lowest_mixture_of_other_formulas": [{"formula": "(NH4)2CO3·H2O", "space_group": "Pnma", "share_of_atoms": 0.481, "formation_energy_eV_per_atom": -0.855, "structure_is_from": "OQMD"}, {"formula": "NH4Cl", "space_group": "P-43m", "share_of_atoms": 0.226, "formation_energy_eV_per_atom": -0.706, "structure_is_from": "the Materials Project"}, {"formula": "C", "share_of_atoms": 0.151}, {"formula": "NH4CH2O2N", "space_group": "Ibam", "share_of_atoms": 0.104, "formation_energy_eV_per_atom": -0.731, "structure_is_from": "the Materials Project"}, {"formula": "NiO", "space_group": "Fm-3m", "share_of_atoms": 0.038, "formation_energy_eV_per_atom": -1.214, "structure_is_from": "the Materials Project"}], "energy_above_that_mixture_meV_per_atom": 104}, "measured": ["Measured at an unlisted temperature: a = 7.502 Å, b = 7.584 Å, c = 10.383 Å, α = 104.85°, β = 94.05° and γ = 116.11° (Mastropietro et al., Crystal Growth & Design, 2007; COD 4504177). The relaxed volume is 5.8% smaller. In the measured cell, the relaxed fractional coordinates put every atom but H within 0.17 Å of its measured place, and every H within 0.34 Å. A measured place of H is often rough, above all where it was found with X-rays, which hardly see H and put it too near the atom that it is bonded to.", "Measured: volume 9.46 Å³/atom (293 K, diffraction)."], "notes_on_the_results": {"notes": ["DFT reaches this structure both by itself and after a learned potential has taken the relaxation's first steps. No distortion of lower symmetry was looked for, except any that an order of spins or orbitals brings, so the crystal may be unstable against one.", "Its volume ends 6% smaller than in the measured structure from which it began. The calculation leaves out thermal and zero-point expansion.", "The strongest bonds, judged by their lengths, form separate NiO₆H₁₂ and C₅H₇ON₃ groups and single Cl atoms, and the shortest contact between those is H–O at 1.68 Å. Between atoms other than H it is O–O at 2.67 Å.", "The formation energy is relative to N₂ molecules, H₂ molecules, ferromagnetic fcc Ni, graphite, O₂ molecules and Cl₂ molecules.", "The relaxed crystal is itself among the listed phases, and the Materials Project or the COD lists a sample in its space group.", "The magnetic order is undecided, since the lowest states are too close to rank with confidence. The spins lie 7.4 Å or more apart and hardly couple, so they would be paramagnetic at all but the lowest temperatures.", "The band gap is indirect, from Γ to the zone-boundary point k = (0.5, 0, 0). Both edges of the gap belong to the minority spin. The least direct gap within one spin lies at the zone-boundary point k = (0.5, 0, 0). Here k is in the reciprocal axes of the conventional cell."]}, "run_times": {"relaxation_and_ground_state": ["The learned potential PET-OMat, first guess at the structure, which DFT may not use (53 atoms): 24 s on 4 vCPUs (AMD EPYC).", "r²SCAN+rVV10 single point, 19 runs: from 6 s (53 atoms, 18 k-points, light settings) to 38 s (53 atoms, 90 k-points, spin-polarised) on 16 vCPUs, summing to 4.0 min.", "r²SCAN+rVV10 relaxation, 6 runs (spin-polarised): from 13 s (53 atoms, 18 k-points, 2 steps) to 2.1 min (53 atoms, 3×3×3 k-mesh, 14 steps) on 16 vCPUs (AMD EPYC), summing to 5.4 min.", "r²SCAN+rVV10 single point with band energies, 3 runs (53 atoms, 90 k-points, spin-polarised): from 34 s (bands at 30 k-points) to 64 s (bands at 92 k-points) on 16 vCPUs (AMD EPYC), summing to 2.3 min.", "Together these used 3.1 vCPU-hours."]}}